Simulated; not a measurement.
{"formula": "Hg2SnSiAs4", "space_group": "I-4", "property": "vacancy", "of": {"defect": "As vacancy", "charge": 0}, "method": {"name": "r²SCAN+rVV10 supercell, relaxed in a fixed cell", "program": "dft", "known_error": "In 25 pure metals the vacancy's energy was 0.3 eV from the measured one on average and up to 1.1 eV off; no alloy or metallic compound was checked, and of magnetic compounds only two oxides, whose O vacancies were 0.3 and 0.9 eV too high."}, "notes": ["It is in a supercell of 64 atoms that repeats every 12.0 Å.", "In the compound the chemical potential of As is at most its element's, and wherever it is lower, the vacancy costs less by as much.", "The values leave out spin–orbit coupling."], "caution": "The crystal's structure or ground state is in some doubt; see the notes after the results.", "values": {"formation_energy_with_its_atom_put_in_its_element_eV": 1.6, "the_same_with_no_atom_moved_eV": 2.54, "element_as": "grey As (space group R-3m)", "change_of_net_moment_muB": 0.0}, "structure": {"cell": {"a": 5.995, "c": 11.52}, "sites": [["Hg", "2a", 0, 0, 0], ["Hg", "2c", 0, 0.5, 0.25], ["Sn", "2b", 0, 0, 0.5], ["Si", "2d", 0, 0.5, 0.75], ["As", "8g", 0.2289, 0.2697, 0.6332]], "relaxed_in": "r²SCAN+rVV10", "starting_structure": "a calculated one from the Open Quantum Materials Database"}, "ground_state": {"method": "r²SCAN+rVV10", "program": "dft", "energy_above_hull_meV_per_atom": 31, "magnetic_order": "none"}, "notes_on_the_results": {"notes": ["Relaxing moves the nearest atoms: 1 Si by 0.17 Å outwards; 1 Sn by 0.20 Å inwards; 2 Hg by between 1.87 Å inwards and 0.37 Å outwards. The distances that shorten by 0.4 Å or more, to under 3.6 Å, are 1 Hg–Si from 4.24 to 2.62 Å, 1 Hg–Sn from 4.16 to 2.92 Å and 1 Hg–Hg from 4.16 to 3.26 Å.", "A learned potential (PET-OMat) gave DFT its first guess. It also pushed the atoms around this vacancy to look for other minima, and the lowest that it reached in that way led DFT to the form that counts. Such a search can miss a still lower one. Also relaxed: the same site from its first guess, 0.16 eV higher (its largest move is Sn's 0.65 Å). That comparison is only on the relaxation's coarser k-points.", "The remaining notes are on the crystal's structure and ground state.", "The ground state's bands, in r²SCAN+rVV10, touch or overlap only slightly, and that functional can close a real gap."]}, "run_times": {"this_property": ["The learned potential PET-OMat, relaxations of a supercell with a vacancy (63 atoms, 1 defect position): 66 s on 16 vCPUs (AMD EPYC).", "r²SCAN+rVV10 relaxation in a fixed cell, 6 runs (9 k-points): from 94 s (64 atoms, 7 steps) to 2.6 min (63 atoms, spin-polarised, 5 steps) on 16 vCPUs (AMD EPYC), summing to 11 min.", "r²SCAN+rVV10 single point, 8 runs (63 atoms): from 45 s (9 k-points) to 4.5 min (9 k-points, spin-polarised) on 16 vCPUs (AMD EPYC), summing to 18 min.", "r²SCAN+rVV10 single point (8 atoms, 72 k-points): 18 s on 4 vCPUs (Intel Xeon Platinum 8259CL).", "Together these used 8.0 vCPU-hours.", "Its runs, timed or not, include those on the perfect crystal, but not any shared ones behind its element's energy."]}}